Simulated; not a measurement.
{"formula": "KNaMnO2", "space_group": "Cccm", "property": "phonon spectrum", "method": {"name": "harmonic phonons by finite displacements in r²SCAN+U", "program": "The DFT code for the forces and phonopy 4.13 for the interpolation, with our own scripts for the force constants and sums", "known_error": "In our tests of r²SCAN on magnetic insulators, mostly with a U, the highest optical frequency at Γ, without any longitudinal shift, was typically 1% from the measured one and at worst 35% (17 crystals), and the entropy, which lacks the spins' part, up to 22% too low (4)."}, "notes": ["The force constants are from frozen waves at 6 distinct wavevectors, on a superlattice that is at least 13 Å across.", "The LO–TO splitting is from Born charges and ε∞ found by perturbation theory with PBEsol+U, on the crystal as relaxed in PBEsol+U, with a U of 3.9 eV on Mn, so the longitudinal modes and the highest frequency are less sure than the rest.", "The sums over the modes are given whether or not the crystal survives to each temperature, and leave out anharmonicity, thermal expansion and the spins' part.", "An instability between the calculated wavevectors could be missed, as could a weak one to a uniform strain.", "The Debye temperature is that of a Debye spectrum with the same mean frequency, and can lie far from the usual one, which rests on the sound waves.", "The dispersion's lines are in the reciprocal axes of the conventional cell, and run from Γ up to the wave that doubles the primitive cell. A point with * is interpolated, which is least sure for the lowest branches, and can make a real mode imaginary. At ζ = 0 the longitudinal modes have their shift for that direction.", "Wavevectors q are in the reciprocal axes of the conventional cell.", "The remaining notes are on the crystal's structure and ground state.", "In our tests on oxides of divalent Mn or Ni, the gap in r²SCAN with a U was mostly too narrow, by up to 1.8 eV.", "r²SCAN+U can choose the wrong magnetic order, or give one to a crystal that really has none."], "values": {"has_imaginary_modes": false, "highest_frequency_cm-1": 606, "optical_frequencies_at_gamma_cm-1": [45, 66, 69, 79, 84, 98, 103, 107, 115, 118, 131, 132, 135, 141, 142, 144, 157, 166, 174, 181, 192, 193, 195, 196, 209, 216, 222, 222, 225, 230, 242, 252, 254, 257, 262, 270, 275, 280, 291, 301, 315, 318, 341, 341, 346, 346, 355, 361, 379, 434, 436, 442, 449, 505, 507, 578, 606], "frequencies_at_zone_boundary_cm-1": {"q = (1, 0, 0)": [31, 50, 59, 72, 80, 83, 94, 95, 108, 109, 113, 119, 120, 121, 122, 133, 137, 139, 142, 147, 152, 165, 170, 171, 184, 196, 196, 199, 199, 218, 225, 229, 235, 237, 238, 256, 261, 273, 286, 289, 294, 299, 302, 302, 329, 338, 339, 341, 353, 354, 354, 417, 425, 447, 486, 486, 505, 507, 578, 606], "q = (1/2, 1/2, 1/2)": [32, 54, 72, 74, 79, 81, 97, 102, 107, 107, 123, 126, 133, 133, 133, 141, 156, 159, 159, 161, 168, 168, 168, 180, 181, 181, 187, 191, 203, 215, 219, 223, 238, 239, 240, 245, 264, 270, 271, 273, 278, 291, 298, 307, 327, 328, 338, 348, 353, 363, 375, 398, 434, 440, 440, 447, 557, 564, 585, 586], "q = (1/2, 1/2, 0)": [49, 52, 65, 65, 70, 88, 91, 91, 105, 113, 116, 121, 122, 122, 126, 129, 135, 138, 139, 149, 154, 160, 171, 175, 189, 190, 205, 209, 212, 220, 225, 230, 235, 239, 250, 258, 260, 266, 268, 282, 286, 293, 300, 307, 338, 341, 346, 347, 352, 352, 356, 418, 431, 444, 459, 486, 506, 506, 595, 597], "q = (0, 0, 1/2)": [54, 54, 66, 66, 84, 84, 85, 85, 100, 100, 129, 129, 131, 131, 146, 146, 148, 148, 164, 164, 167, 167, 175, 175, 184, 184, 201, 201, 205, 205, 226, 226, 238, 238, 243, 243, 266, 266, 276, 276, 281, 281, 295, 295, 330, 330, 353, 353, 358, 358, 380, 380, 429, 429, 442, 442, 555, 555, 603, 603], "q = (1, 0, 1/2)": [56, 56, 73, 73, 93, 93, 94, 94, 104, 104, 117, 117, 123, 123, 127, 127, 151, 151, 156, 156, 166, 166, 174, 174, 194, 194, 199, 199, 212, 212, 218, 218, 233, 233, 243, 243, 267, 267, 275, 275, 293, 293, 298, 298, 327, 327, 335, 335, 357, 357, 392, 392, 439, 439, 450, 450, 561, 561, 580, 580]}, "dispersion_cm-1": {"(ζ, 0, 0)": {"ζ = 0": [0, 0, 0, 45, 66, 71, 79, 84, 98, 103, 107, 118, 119, 131, 132, 135, 141, 144, 147, 166, 167, 174, 181, 192, 195, 196, 199, 209, 216, 222, 222, 225, 230, 252, 254, 254, 257, 262, 270, 275, 280, 291, 301, 315, 318, 341, 346, 346, 355, 361, 379, 393, 436, 442, 449, 479, 505, 507, 597, 606], "ζ = 1/2*": [40, 48, 56, 63, 65, 72, 98, 99, 105, 109, 116, 117, 120, 126, 127, 132, 135, 140, 140, 150, 158, 168, 168, 179, 185, 199, 200, 201, 213, 218, 225, 231, 234, 241, 241, 250, 266, 270, 273, 283, 289, 293, 296, 311, 339, 340, 344, 348, 350, 354, 357, 415, 423, 448, 466, 483, 506, 506, 593, 602], "ζ = 1": [31, 50, 59, 72, 80, 83, 94, 95, 108, 109, 113, 119, 120, 121, 122, 133, 137, 139, 142, 147, 152, 165, 170, 171, 184, 196, 196, 199, 199, 218, 225, 229, 235, 237, 238, 256, 261, 273, 286, 289, 294, 299, 302, 302, 329, 338, 339, 341, 353, 354, 354, 417, 425, 447, 486, 486, 505, 507, 578, 606]}, "(0, ζ, 0)": {"ζ = 0": [0, 0, 0, 66, 67, 69, 79, 84, 98, 103, 107, 115, 118, 131, 132, 141, 142, 142, 144, 157, 166, 174, 181, 192, 193, 196, 201, 209, 217, 222, 222, 225, 230, 242, 252, 254, 257, 262, 275, 275, 280, 291, 301, 318, 331, 341, 341, 346, 346, 361, 379, 398, 434, 436, 449, 495, 505, 507, 578, 606], "ζ = 1/2*": [45, 50, 63, 65, 66, 69, 87, 94, 98, 102, 106, 117, 119, 122, 127, 130, 133, 137, 155, 156, 158, 166, 172, 186, 190, 199, 201, 204, 207, 218, 222, 226, 227, 245, 246, 255, 269, 270, 270, 284, 289, 295, 297, 315, 324, 337, 340, 343, 354, 359, 359, 420, 426, 441, 463, 494, 505, 507, 578, 605], "ζ = 1": [31, 50, 59, 72, 80, 83, 94, 95, 108, 109, 113, 119, 120, 121, 122, 133, 137, 139, 142, 147, 152, 165, 170, 171, 184, 196, 196, 199, 199, 218, 225, 229, 235, 237, 238, 256, 261, 273, 286, 289, 294, 299, 302, 302, 329, 338, 339, 341, 353, 354, 354, 417, 425, 447, 486, 486, 505, 507, 578, 606]}, "(0, 0, ζ)": {"ζ = 0": [0, 0, 0, 45, 69, 79, 84, 87, 98, 103, 107, 115, 129, 132, 132, 135, 141, 142, 144, 157, 166, 174, 181, 192, 193, 195, 199, 209, 216, 222, 222, 225, 230, 242, 254, 256, 257, 262, 270, 275, 280, 291, 301, 315, 318, 341, 346, 346, 355, 361, 377, 379, 434, 436, 442, 449, 505, 578, 593, 606], "ζ = 1/4*": [35, 38, 51, 64, 67, 81, 88, 92, 94, 102, 118, 126, 127, 133, 134, 139, 144, 148, 149, 154, 161, 176, 179, 186, 198, 198, 200, 201, 203, 212, 218, 231, 236, 240, 249, 249, 261, 268, 272, 272, 282, 292, 295, 299, 327, 335, 343, 352, 358, 368, 371, 381, 432, 434, 438, 447, 524, 573, 597, 606], "ζ = 1/2": [54, 54, 66, 66, 84, 84, 85, 85, 100, 100, 129, 129, 131, 131, 146, 146, 148, 148, 164, 164, 167, 167, 175, 175, 184, 184, 201, 201, 205, 205, 226, 226, 238, 238, 243, 243, 266, 266, 276, 276, 281, 281, 295, 295, 330, 330, 353, 353, 358, 358, 380, 380, 429, 429, 442, 442, 555, 555, 603, 603]}}, "density_of_states": {"bin_width_cm-1": 40, "percent_of_modes": [1, 8, 10, 15, 11, 11, 10, 7, 10, 3, 3, 4, 1, 2, 3, 1]}, "mean_frequency_cm-1": 243, "mean_frequency_by_element_cm-1": {"K": 118, "Na": 225, "Mn": 205, "O": 333}, "debye_temperature_of_the_mean_frequency_K": 466, "widest_gap_cm-1": 10, "branch_groups": [{"branches": 56, "range_cm-1": [0, 495], "kinetic_energy_percent": {"O": 36, "K": 21, "Na": 21, "Mn": 21}}, {"branches": 4, "range_cm-1": [505, 606], "kinetic_energy_percent": {"O": 92}}], "zero_point_energy_meV_per_atom": 45.2, "vibrational_free_energy_meV_per_atom": {"50 K": 45, "100 K": 42, "200 K": 28, "298 K": 4, "600 K": -108, "1000 K": -315}, "vibrational_entropy_J_per_K_mol_atoms": {"50 K": 2.4, "100 K": 8.1, "200 K": 18.9, "298 K": 27.1, "600 K": 43.3, "1000 K": 55.7}, "isochoric_heat_capacity_J_per_K_mol_atoms": {"50 K": 4.9, "100 K": 11.8, "200 K": 19.0, "298 K": 21.8, "600 K": 24.1, "1000 K": 24.6}, "isochoric_specific_heat_at_298_K_J_per_g_K": 0.731, "mean_on_site_force_constant_N_per_m": {"K": 38, "Na": 79, "Mn": 172, "O": 123}, "rms_displacement_along_one_axis_at_298_K_Å": {"K": 0.157, "Na": 0.123, "Mn": 0.09, "O": 0.11}, "rms_displacement_along_one_axis_at_0_K_Å": {"K": 0.067, "Na": 0.064, "Mn": 0.045, "O": 0.065}, "rms_displacement_by_axis_at_298_K_Å": {"K": {"a": 0.127, "b": 0.181, "c": 0.158}, "Na": {"a": 0.121, "b": 0.123, "c": 0.125}, "Mn": {"a": 0.088, "b": 0.096, "c": 0.087}, "O": {"a": 0.11, "b": 0.109, "c": 0.109}}}, "structure": {"cell": {"a": 9.294, "b": 9.605, "c": 6.939}, "sites": [["K", "4a", 0, 0, 0.25], ["K", "4e", 0.25, 0.25, 0], ["Na", "8g", 0.3512, 0, 0.25], ["Mn", "8l", 0.1076, 0.7323, 0], ["O", "8h", 0, 0.3019, 0.25], ["O", "8l", 0.2216, 0.9152, 0]], "relaxed_in": "r²SCAN+U (U = 1.7 eV on Mn)", "starting_structure": "a calculated one from the Materials Project"}, "ground_state": {"method": "r²SCAN+U", "program": "dft", "energy_above_hull_meV_per_atom": 0, "magnetic_order": "antiferromagnetic"}, "notes_on_the_results": {"notes": ["The optical frequencies at Γ are without the shift of the longitudinal modes, which takes none above the highest.", "The zone's boundary is listed only where a wave doubles the cell. The softest mode there has 69% of its kinetic energy on K and 15% on Mn. K moves furthest.", "The forces are those of its calculated antiferromagnetic order at 0 K."]}, "run_times": {"this_property": ["r²SCAN+U single point, 84 runs (spin-polarised): from 34 s (20 atoms, 128 k-points) to 2.2 min (40 atoms, 64 k-points) on 16 vCPUs (AMD EPYC), summing to 2.0 h.", "PBEsol+U single point, 2 runs (20 atoms, spin-polarised): 18 s (32 k-points) and 45 s (128 k-points) on 4 vCPUs (AMD EPYC).", "PBEsol+U relaxation (20 atoms, 32 k-points, spin-polarised, 5 steps): 15 s on 16 vCPUs (AMD EPYC).", "PBEsol+U single point with band energies, 2 runs (20 atoms, 128 k-points, spin-polarised): 18 s (bands at 17 k-points) and 29 s (bands at 56 k-points) on 16 vCPUs (AMD EPYC).", "PBEsol+U DFPT permittivity and Born charges with their ground state (20 atoms, 48 k-points, further k-points of its own for the field's response, spin-polarised): 69 s on 16 vCPUs (AMD EPYC).", "phonopy, phonon spectrum and thermal properties from given force constants (20 atoms): 6 s on 4 vCPUs (Intel Xeon).", "phonopy, phonon density of states from given force constants (20 atoms): 2 s on 4 vCPUs (Intel Xeon).", "phonopy, phonon dispersion from given force constants (20 atoms): 2 s on 4 vCPUs (Intel Xeon).", "Together these used 32 vCPU-hours."]}}